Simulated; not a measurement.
{"formula": "Mg2HfO4", "space_group": "C2/m", "property": "band gap under pressure", "method": {"name": "r²SCAN, from cells of slightly less and more volume with the shape and atoms relaxed, at 0 K", "program": "dft", "known_error": "In our tests of r²SCAN on nine mostly stiff crystals without moments, the gap's dE/d ln V was on average 1.0 eV from the measured one and its dE/dP 7 meV per GPa, though a soft crystal's error per GPa can be many times that."}, "notes": ["The slopes leave out spin–orbit coupling, which can change them.", "The remaining notes are on the crystal's structure and ground state.", "The gap in r²SCAN is typically 20 to 30% too narrow, by our tests."], "structure": {"cell": {"a": 10.979, "b": 3.302, "c": 5.133, "beta": 106.39}, "sites": [["Mg", "4i", 0.3538, 0, 0.4777], ["Hf", "2a", 0, 0, 0], ["O", "4i", 0.1628, 0, 0.3217], ["O", "4i", 0.4478, 0, 0.2057]], "relaxed_in": "r²SCAN", "starting_structure": "a calculated one from the Alexandria database"}, "values": {"gap_slope_with_pressure_meV_per_GPa": 22.0, "gap_slope_with_log_volume_eV": -3.1, "least_direct_gap_slope_with_log_volume_eV": -3.1, "hydrostatic_bulk_modulus_GPa": 141}, "ground_state": {"method": "r²SCAN", "program": "dft", "energy_above_hull_meV_per_atom": 90, "band_gap_eV": 4.42, "band_gap_with_spin_orbit_eV": 4.42, "magnetic_order": "none"}, "notes_on_the_results": {"notes": ["With 2% less and more volume (steps of 0.02 in ln V), and the shape and atoms relaxed, the pressure changes by +2.91 and −2.71 GPa, which is a bulk modulus of 141 GPa. Each 1% of volume changes a by 0.48%, b by 0.28% and c by 0.28%, and the angles too.", "The r²SCAN gap changes by +60 meV when squeezed and by −63 meV when stretched, so dE/d ln V is −3.10 eV and dE/dP is 22.0 meV per GPa.", "The gap stays direct, so the least direct gap has nearly the same slope."]}, "run_times": {"this_property": ["r²SCAN relaxation in a fixed cell, 7 runs (7 atoms, 432 k-points): from 6 s (1 step) to 17 s (4 steps) on 16 vCPUs, summing to 75 s.", "r²SCAN single point with band energies, 3 runs (7 atoms, 120 k-points, bands at 100 k-points): 10 to 11 s each on 4 vCPUs (AMD EPYC), summing to 32 s.", "Together these used 22 vCPU-minutes."]}}